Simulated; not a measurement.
{"formula": "ZrTaCr", "space_group": "Imma", "property": "barrier to an atom's migration", "of": {"atom": "Cr", "mechanism": "interstitial", "path": "the easiest"}, "method": {"name": "r²SCAN in a supercell, on paths from nudged elastic bands in the learned potential PET-OMat", "program": "The DFT code, with UPET 0.3.1 and ASE 3.30 for the paths", "known_error": ""}, "notes": ["The barrier is the least energy, above the lowest form of one isolated interstitial, at which the hops that were found join into an endless path. The energy to make the interstitial, its binding to other defects, and zero-point motion are left out.", "The supercell has 48 atoms and repeats every 10.6 Å, with the crystal's lattice held. The interstitial is neutral, since the crystal is a metal.", "The potential's own figures and the hops' lengths come from structures that the learned potential PET-OMat relaxed and DFT didn't. The potential was trained on PBE.", "The search follows a limited number of forms and hops, and can miss a lower path.", "Fixed settings of the search for hops, unless a run says otherwise: BFGS relaxes the defect's forms to 0.015 eV/Å or for 150 steps, whichever comes first. Each hop is first relaxed halfway along, in up to 5 of the roomiest ways past the atoms in between. Only hops that may bear on a barrier, and a few more, get a band, by one of those ways. Another way gets one only if its middle lies below that band's top, so a lower way can be missed. A band starts with 5 to 9 images between its ends, and has springs of 1 eV/Å² and the improved tangent. FIRE moves it to 0.3 eV/Å or for 25 steps, and then, with its top image climbing and looser limits for the others, to 0.04 eV/Å or for 80 steps. A band that passes a resting place is split there. A top image that hasn't settled is then moved on its own, by BFGS. A hop is given up if its ends relax to other places, if over 0.12 eV/Å is left on its top image, or if an atom jumps over 2.2 Å between images. In a larger cell BFGS relaxes each form and saddle to 0.01 eV/Å or for 110 steps, with a saddle kept from moving along its unstable mode, or along its band if none is found. It counts as lost there if its fastest atom's distance to one of its 4 nearest neighbours changes by over 0.3 Å. Any band still running 120 minutes into the search is stopped, and so is any relaxation at 180 minutes.", "Fixed settings of the denser bands in PET-OMat: up to 12 hops that still have no saddle, and may decide the easiest path or the barrier that was asked for, get such bands from two starts, and keep the lower. Those have 7 to 35 images between their ends, whatever number the run has set, and springs of 5 eV/Å². FIRE moves them whole for up to 250 steps, and only then do their top images climb, by BFGS. They are given up 220 minutes into the search, and in this potential the search's other two limits on time are 180 minutes longer than usual.", "Fixed settings of DFT's correction of a hop: it takes up to 10 quasi-Newton steps, which start from the potential's force constants and move no atom over 0.2 Å. They end once the next is predicted to change the energy by under 0.02 eV, or 0.06 after the last that is allowed, and that change is added. A saddle whose first forces reach 0.15 eV/Å (rms) is also tested by a step off it, if any step is left.", "The values leave out spin–orbit coupling.", "The remaining notes are on the crystal's structure and ground state.", "r²SCAN puts the magnetic metals Cr, Fe and Co too low in energy beside many of their compounds, so one that has been made can seem unstable, most of all where that element is among its competing phases.", "r²SCAN can give a metal moments that are too large, or that the real one lacks, and can choose the wrong order."], "caution": "Some of these results are doubtful; see the notes after them.", "values": {"barrier_eV": 0.4, "path_crosses_the_crystal": "along a", "hops_calculated_in_DFT": [{"between": "two like forms of the interstitial", "atoms_move_by_Å": [1.25, 1.01, 1.01], "saddle_above_the_lowest_form_eV": 0.4}], "neighbours_of_the_atom_that_moves_farthest": {"at_the_limiting_saddle": "2 Cr at 2.10 to 2.18 Å and 2 Zr at 2.48 to 2.69 Å", "nearest_other_atom_there": "Ta at 2.75 Å"}, "by_the_learned_potential_alone": {"barrier_without_size_correction_eV": 0.19, "energies_along_the_limiting_hop_without_size_correction_eV": [0.0, 0.09, 0.19, 0.06, 0.0, 0.08, 0.18, 0.06, 0.0], "limiting_hop_bows_by_Å": 0.6}}, "structure": {"cell": {"a": 5.283, "b": 5.545, "c": 7.52}, "sites": [["Zr", "4e", 0, 0.25, 0.6252], ["Ta", "4a", 0, 0, 0], ["Cr", "4c", 0.25, 0.25, 0.25]], "relaxed_in": "r²SCAN", "starting_structure": "a guess, made by putting other elements into a known structure and scaling its cell"}, "ground_state": {"method": "r²SCAN", "program": "dft", "energy_above_hull_meV_per_atom": 81, "magnetic_order": "antiferromagnetic"}, "notes_on_the_results": {"notes": ["As the potential relaxes it in this supercell, without DFT, the interstitial is a pair of Cr atoms 2.02 Å apart, in place of one on a site of Cr.", "The barrier isn't corrected for the strain between the defect and its periodic copies, which is often worth 0.1 eV. The potential's correction, from a cell of 288 atoms (18.4 Å), wasn't applied, since the potential misses r²SCAN's energy for a form or saddle here by over 0.2 eV. The potential's own barrier is about the same in both cells, at 0.19 and 0.18 eV.", "In the potential, and before any correction for the cell's size, the limiting hop has a resting place on the way, 0.19 eV below the saddle.", "The supercell's net moment is 0.3 μB with the interstitial at rest, and 0.2 at the saddle, where the moving Cr has 1.3. Each was started from one pattern of spins, and other states of the spins or orbitals, which weren't searched, could shift the barrier. Hops that differ only in the spins of their two sites count as one, so another of them may be lower.", "On the potential's interstitial and saddle, r²SCAN found forces of 0.30 eV/Å (rms). Relaxing them in r²SCAN moved atoms by up to 0.14 Å. That took 2 steps for the interstitial and 4 steps for the saddle.", "Of 10 candidate hops, the potential has a finished band for 9. The search dropped 1 of the 10 beforehand, for lying over about 5 eV halfway or for sliding to another resting place. With no correction for the cell's size, it has the limiting hop's top at 0.19 eV. The lowest hops that this calculation left to the potential are one in which 4 atoms move, but not in step, by 4.45, 1.95, 1.01 and 1.01 Å, with its top at 1.48 eV; one in which 3 atoms move together, by 4.50, 1.01 and 1.01 Å, at 1.48 eV; one in which 4 atoms move, but not in step, by 4.55, 1.95, 1.01 and 1.01 Å, at 1.48 eV.", "Joining hops into one network in all three directions takes 1.46 eV with a size correction, by a calculation that rests partly on structures which only the potential relaxed.", "For such a defect a potential can be much farther from DFT than for a simple ion in a salt. To the potential this lattice is stretched, with a mean tension of 3.8 GPa, which can shift its own values. PET-OMat takes no spins as input, and learned mostly from parallel ones.", "In the supercell the potential has 0.19 eV for the saddle that limits its own easiest path, and on the same structures, with no atom moved, a second potential, MACE-MPA-0, has 0.02 eV."]}, "run_times": {"this_property": ["The learned potential PET-OMat, relaxations and nudged elastic bands for an interstitial's hops, then single points of the smaller cell in MACE-MPA-0 (49 atoms, at least 9 paths, minima and saddles relaxed again with 289 atoms): 27 min on 16 vCPUs (AMD EPYC).", "The learned potential PET-OMat, finite-difference Hessian to precondition DFT's steps, 2 runs (49 atoms): 30 to 33 s each on 4 vCPUs (AMD EPYC).", "r²SCAN single point, 9 runs (49 atoms, 72 k-points, spin-polarised): 2.1 to 14 min each on 16 vCPUs, summing to 78 min.", "Together these used 28 vCPU-hours."]}}